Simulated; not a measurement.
{"formula": "Y3Ni2Sn2", "space_group": "Immm", "property": "relaxed structure and formation energy", "method": {"name": "r²SCAN", "program": "dft", "known_error": "On magnetic metals in our tests, it missed measured formation enthalpies by 0.08 eV per atom and volumes by 2% on average. Its competing phases and elements may have used any of our builds. Put on one zero, their energies agreed within 0.13 meV per atom in nine of ten, but about one magnetic run in fifty ended in another state."}, "notes": ["The values with spin–orbit coupling rest on a further run, with no atom moved and the spins started along c. All the others leave it out.", "The hull is built from a list of measured and predicted phases of these elements, in the same method. Most of those were relaxed by a learned potential and then loosely by DFT, which in a few left the potential's cell as it was.", "In our tests the cohesive energies of 22 transition metals missed by 0.4 eV per atom on average, and a compound carries its elements' errors in proportion.", "The states at the Fermi level are averaged over about 0.1 eV.", "A label such as Y1 counts that element's sites, in the structure's order.", "The formation energy is relative to hcp Y (ferromagnetic in r²SCAN, unlike the real metal; the moments lower that metal by about 40 meV per Y atom), ferromagnetic fcc Ni and grey Sn.", "Our list of phases has no other structure of this formula, so none was compared.", "r²SCAN puts grey tin, the reference for Sn, about 0.1 eV per atom too far below white tin, the metal (against the real difference in Mehl et al., arXiv:2010.07168). So a metal's formation energy can be about 0.1 eV too high for each Sn atom, as our fit to measured intermetallics also finds, with a wide scatter. That changes its energy above the hull only where elemental Sn is a competing phase."], "caution": "Some of these results are doubtful; see the notes after them.", "values": {"formation_energy_eV_per_atom": -0.622, "energy_above_hull_meV_per_atom": 78, "cohesive_energy_eV_per_atom": 4.65, "band_gap_eV": 0.0, "states_at_fermi_level_per_eV_per_atom": 0.46, "unenhanced_sommerfeld_coefficient_mJ_per_K2_per_mol_of_atoms": 1.09, "density_g_per_cm3": 6.31, "volume_Å3_per_atom": 23.37, "magnetic_order": "antiferromagnetic", "kind_of_order_is_decided_in_this_method": true, "net_moment_μB_per_formula_unit": 0.0, "formation_energy_with_spin_orbit_eV_per_atom": -0.624, "band_gap_with_spin_orbit_eV": 0.0, "states_at_fermi_level_with_spin_orbit_per_eV_per_atom": 0.46, "dimensions_of_bonding": 3, "is_polar": false, "nearest_neighbours_Å": {"Ni–Ni": 2.22, "Ni–Sn": 2.61, "Y–Ni": 2.87}, "neighbours": {"Y1": "8 Ni at 3.24 Å, 4 Sn at 3.29 Å and 4 Y at 3.76 Å", "Y2": "2 Ni at 2.87 Å, 5 Sn (4 at 3.09 and 1 at 3.25 Å) and 2 Y at 3.76 Å", "Ni": "1 Ni at 2.22 Å, 2 Sn at 2.61 Å and 6 Y (2 at 2.87 and 4 at 3.24 Å)", "Sn": "2 Ni at 2.61 Å (114° apart) and 7 Y (4 at 3.09, 1 at 3.25 and 2 at 3.29 Å)"}, "lowest_mixture_of_other_formulas": [{"formula": "YNiSn", "space_group": "Pnma", "share_of_atoms": 0.429, "formation_energy_eV_per_atom": -0.708, "structure_is_from": "the Materials Project"}, {"formula": "Y5Sn3", "space_group": "P6_3/mcm", "share_of_atoms": 0.381, "formation_energy_eV_per_atom": -0.866, "structure_is_from": "the Materials Project"}, {"formula": "YNi3", "space_group": "R-3m", "share_of_atoms": 0.191, "formation_energy_eV_per_atom": -0.349, "structure_is_from": "the Materials Project"}], "energy_above_that_mixture_meV_per_atom": 78}, "structure": {"cell": {"a": 4.389, "b": 4.224, "c": 17.649}, "sites": [["Y", "2a", 0, 0, 0], ["Y", "4j", 0.5, 0, 0.1731], ["Ni", "4i", 0, 0, 0.4372], ["Sn", "4j", 0.5, 0, 0.357]], "relaxed_in": "r²SCAN", "before_relaxation": {"source": "a guess, made by putting other elements into a known structure and scaling its cell", "space_group": "Immm", "cell": {"a": 4.272, "b": 4.336, "c": 17.879}, "sites": [["Y", "2a", 0, 0, 0], ["Y", "4j", 0.5, 0, 0.1807], ["Ni", "4i", 0, 0, 0.4304], ["Sn", "4j", 0.5, 0, 0.3623]]}}, "notes_on_the_results": {"notes": ["DFT reaches this structure both by itself and after a learned potential has taken the relaxation's first steps. No distortion of lower symmetry was looked for, except any that an order of spins or orbitals brings, so the crystal may be unstable against one.", "Only some starts reach its moments, and DFT often gives such a metal moments that the real one lacks, so this one's may not be real."]}, "run_times": {"relaxation_and_ground_state": ["The learned potential PET-OMat, first guess at the structure, which DFT may not use (7 atoms): 9 s on 4 vCPUs (Intel Xeon).", "r²SCAN single point, 18 runs: from 5 s (7 atoms, 200 k-points, light settings) to 92 s (14 atoms, 96 k-points, spin-polarised, light settings) on 4 vCPUs (AMD EPYC), summing to 7.5 min.", "r²SCAN single point, 10 runs (spin-polarised): from 5 s (14 atoms, 100 k-points, light settings) to 1.8 min (14 atoms, 256 k-points) on 16 vCPUs, summing to 4.6 min.", "r²SCAN relaxation, 5 runs: from 9 s (7 atoms, 243 k-points, 6 steps) to 2.6 min (14 atoms, 270 k-points, spin-polarised, 6 steps) on 16 vCPUs, summing to 3.6 min.", "r²SCAN relaxation (7 atoms, 100 k-points, 5 steps): 36 s on 4 vCPUs (AMD EPYC).", "r²SCAN single point with band energies (14 atoms, 256 k-points, bands at 211 k-points, spin-polarised): 87 s on 16 vCPUs (Intel Xeon).", "r²SCAN single point with density of states (14 atoms, 60 k-points, 480-point k-mesh for the density of states, spin-polarised): 49 s on 16 vCPUs (Intel Xeon).", "r²SCAN+SOC single point with density of states (14 atoms, 60 k-points, 480-point k-mesh for the density of states): 2.6 min on 16 vCPUs (Intel Xeon).", "Together these used 4.0 vCPU-hours."]}}